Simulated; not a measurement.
{"formula": "AgAlO2", "space_group": "R3m", "property": "dielectric response", "method": {"name": "r²SCAN perturbation theory, at 0 K", "program": "dft", "known_error": "In our tests against measurements, in r²SCAN, electronic permittivities over 5, in transition metals' compounds, were typically 16% too high (12 crystals)."}, "notes": ["The indices and the reflectance, at normal incidence, hold well below the gap and above the vibrations, and the polarisability is by Clausius and Mossotti's relation. A single permittivity is a mean over directions, and the single index and the reflectance follow from the mean electronic permittivity. The principal indices are listed lowest first, and the birefringence is their spread.", "Tensors have x along a and y in the plane of a and b, and a Born tensor is that of the atom at its site's listed position, with a row for each direction of the field. An element's sites are numbered in the structure's order.", "The listed frequencies are harmonic, at Γ and transverse, with each degenerate set given once, and a negative one is imaginary. Stability away from Γ wasn't calculated.", "The remaining notes are on the crystal's structure and ground state.", "r²SCAN puts Cu's and Ag's filled d levels too high, so such a compound's gap is typically 0.8 to 1.5 eV too narrow, and can close."], "structure": {"cell": {"a": 2.858, "c": 18.174}, "sites": [["Ag", "3a", 0, 0, 0], ["Al", "3a", 0, 0, 0.1627], ["O", "3a", 0, 0, 0.4405], ["O", "3a", 0, 0, 0.8809]], "relaxed_in": "r²SCAN", "starting_structure": "a calculated one from the Alexandria database"}, "values": {"static_permittivity": null, "electronic_permittivity": 5.1, "ionic_permittivity": null, "refractive_index": 2.26, "principal_refractive_indices": [2.212, 2.212, 2.349], "birefringence": 0.136, "reflectance_below_the_gap": 0.149, "electronic_polarisability_Å3_per_formula_unit": 5.91, "static_permittivity_tensor": null, "electronic_permittivity_tensor": [[4.89, 0, 0], [0, 4.89, 0], [0, 0, 5.52]], "born_charges_e": [{"site": "Ag", "mean": 1.26, "tensor": [[0.98, 0, 0], [0, 0.98, 0], [0, 0, 1.81]]}, {"site": "Al", "mean": 3.09, "tensor": [[3.09, 0, 0], [0, 3.09, 0], [0, 0, 3.08]]}, {"site": "O1", "mean": -2.22, "tensor": [[-2.12, 0, 0], [0, -2.12, 0], [0, 0, -2.42]]}, {"site": "O2", "mean": -2.12, "tensor": [[-1.95, 0, 0], [0, -1.95, 0], [0, 0, -2.46]]}], "infrared_active_frequencies_cm-1": [-59, 284, 398, 486, 611, 680], "permittivity_that_each_adds": null, "other_optical_frequencies_cm-1": [], "highest_polar_longitudinal_frequency_cm-1": 788}, "measured": ["Measured on AgAlO2 (3-layer polytype, R-3m): highest zone-centre phonon 711 cm⁻¹ (powder, Raman)."], "ground_state": {"method": "r²SCAN", "program": "dft", "energy_above_hull_meV_per_atom": 80, "magnetic_order": "none"}, "notes_on_the_results": {"notes": ["The static permittivity is too unsure to count as a result. A vibration at Γ is imaginary, at 59i cm⁻¹, so in r²SCAN the crystal would distort, unless zero-point motion or heat holds it. The ions' response holds only at a minimum. Moving the atoms along the vibration at 59i cm⁻¹ would lower the space group to Cm, or further, depending on how its components are combined. From the electrons and the real vibrations alone, the static permittivity would be 9.40 in the plane of a and b and 10.5 along c, with a mean of 9.77. That leaves out a polar vibration that came out imaginary or at zero, so a real crystal's value may be far higher for a field along that vibration's dipole.", "The lowest optical vibration's kinetic energy is 35% Ag, 35% O and 29% Al, and the highest one's 89% O and 11% Al.", "By site, the lowest vibration's kinetic energy is 35% Ag, 29% Al, 19% O1 and 17% O2.", "The remaining notes are on the crystal's structure and ground state.", "The crystal lies 80 meV per atom above another structure of this formula, a measured one (COD 1509232) in space group P6_3/mmc."]}, "run_times": {"this_property": ["r²SCAN DFPT Γ-point phonons, permittivity and Born charges with their ground state (4 atoms, 432 k-points, further k-points of its own for the field's response): 59 s on 4 vCPUs (Intel Xeon)."]}}